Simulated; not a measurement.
{"formula": "Sn2S3", "space_group": "Pnma", "property": "relaxed structure and ground state", "method": {"name": "optB88-vdW", "program": "VASP 6.6.1", "in_general": "The crystal is relaxed with density functional theory in VASP, a plane-wave PAW code, using optB88-vdW, a nonlocal van der Waals functional, with spin. DFT starts from a learned potential's guess (PET-MAD or PET-OMat) where that lies near the starting structure, and from the starting structure too where the guess goes far. A few collinear magnetic orders are tried wherever a moment survives, and the relaxation keeps the starting symmetry unless such an order lowers it. All this is at 0 K, for perfectly ordered crystals, without zero-point energy, spin–orbit coupling or a Hubbard U. VASP gives the energies, forces and stresses, and our own optimiser moves the atoms and the cell, with the stress corrected for the finite cutoff."}, "values": {"volume_Å3_per_atom": 24.23, "density_g_per_cm3": 4.57, "formation_energy_eV_per_atom": -0.494, "band_gap_eV": 0.56, "least_direct_gap_eV": 0.63, "magnetic_order": "none"}, "structure": {"cell": {"a": 9, "b": 3.821, "c": 14.091}, "sites": [["Sn", "4c", 0.0137, 0.25, 0.1689], ["Sn", "4c", 0.1659, 0.25, 0.5514], ["S", "4c", 0.0179, 0.25, 0.3924], ["S", "4c", 0.1601, 0.25, 0.9937], ["S", "4c", 0.2887, 0.25, 0.7133]], "relaxed_in": "optB88-vdW", "starting_structure": "a measured one from the Crystallography Open Database", "before_relaxation": {"space_group": "Pnma", "cell": {"a": 8.878, "b": 3.751, "c": 14.02}, "sites": [["Sn", "4c", 0.0149, 0.25, 0.1694], ["Sn", "4c", 0.1649, 0.25, 0.552], ["S", "4c", 0.0195, 0.25, 0.3936], ["S", "4c", 0.1612, 0.25, 0.9952], ["S", "4c", 0.2863, 0.25, 0.7125]]}}, "measured": ["Measured at an unlisted temperature: a = 8.878 Å, b = 3.751 Å and c = 14.020 Å (Kniep et al., Acta Crystallographica B, 1982; COD 9011236). The relaxed volume is 3.8% larger. In the measured cell, the relaxed fractional coordinates put every atom within 0.03 Å of its measured place."], "notes_on_the_results": {"notes": ["Relaxed Sn₂S₃: space group Pnma, 20 atoms in the primitive cell, 24.23 Å³ per atom, 4.57 g/cm³", "Neighbours: Sn1 has 4 S (2 at 2.68, 1 at 2.80 and 1 at 3.15 Å) [SnS₄, all to one side, with angles of 76, 84, 91 and 151°; 2 more S at 3.37 Å]. Sn2 has 6 S at 2.54 to 2.65 Å [SnS₆ octahedron, angles 86 to 95°]. S1 has 4 Sn (1 at 2.61, 2 at 2.65 and 1 at 3.15 Å). S2 has 3 Sn (2 at 2.60 and 1 at 2.80 Å). S3 has 3 Sn (1 at 2.54 and 2 at 2.68 Å). The shortest Sn–Sn distance is 3.82 Å.", "The strongest bonds, judged by their lengths, form chains, and the shortest contact between those is Sn–S at 3.15 Å.", "Formation energy: −0.494 eV per atom, from grey Sn (space group Fd-3m) and orthorhombic S₈ (space group Fddd).", "Magnetism: no moments survive from a start with parallel spins.", "Band gap (optB88-vdW): 0.56 eV, indirect, from a point near k = (0.13, 0, 0) to the zone-boundary point k = (0, 0.5, 0.5). The least direct gap is 0.63 eV, at a point near k = (0, 0, 0.44). Here k is in the reciprocal axes of the conventional cell."]}, "run_times": {"this_calculation": ["VASP, optB88-vdW single point (20 atoms, 12 k-points, spin-polarised, light settings): 80 s on 32 vCPUs (AMD EPYC).", "The learned potential PET-OMat, finite-difference Hessian to precondition DFT's relaxation, 2 runs (20 atoms): 9 to 11 s each on 4 vCPUs (Intel Xeon).", "VASP, optB88-vdW relaxation, 2 runs (20 atoms): 6.1 min (20 k-points, 6 steps) and 7.6 min (48 k-points, 4 steps) on 32 vCPUs (AMD EPYC).", "VASP, optB88-vdW single point with band energies (20 atoms, 48 k-points, bands at 175 k-points): 18 min on 32 vCPUs (AMD EPYC).", "Together these used 17 vCPU-hours."]}}